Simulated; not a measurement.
{"formula": "Ru2MnGa", "space_group": "Fm-3m", "property": "thermal expansion", "method": {"name": "the quasi-harmonic approximation to first order (Grüneisen's relation), by finite displacements in r²SCAN", "program": "The DFT code for the forces and stresses, with our own scripts for the phonons and their sums", "known_error": "In our test of r²SCAN on 24 metals, mostly elements, the mean coefficient near 300 K was typically 10% from the measured one, and nine in ten were within 27%."}, "notes": ["The phonons are frozen waves at 2 special wavevectors, in supercells of up to 16 atoms, with the crystal pulled and pushed by up to 0.8%.", "The modes and the stiffness are kept as at 0 K, so above 300 K a real crystal's coefficient usually rises further than these do.", "The full quasi-harmonic approximation, which lets the crystal soften as it swells, is no surer than the first order. Here the full approximation takes each frequency as a straight line in the strain. In our test on seven cubic crystals, a fifth to a third of its rise over the first-order value came from that simplification.", "In our test, a finer set of wavevectors typically moved the Grüneisen parameter of a group of modes by under 0.1, but by up to 0.4, and its mean frequency by up to 6%.", "The listed modes are at the volume of 0 K, and their Grüneisen parameters are for pressure from all sides. A single mode's is less sure than a group's, above all at a low frequency.", "Left out are defects, melting and other changes of phase, and any anharmonicity beyond the modes' shift with strain.", "The spins are held in their order of 0 K at every temperature, so the change of volume as that order is lost, as in Invar, is left out too, as is their heat capacity.", "In our test of r²SCAN on magnetic metals, the mean coefficient was 1% too high for Fe, 18% too high for Co, 19% too low for Ni (against values from memory), and 2.4 times the measured one for Cr, which is near its Néel point.", "A mean coefficient is over the directions, and at one temperature unless a range is named. The bulk moduli are Reuss's bound. Those at 0 and 300 K are the static lattice's at those temperatures' volumes, so they have only the softening that comes from swelling. The modes are grouped by frequency, and their Grüneisen parameters are weighted by heat capacity. Those, the thermal pressures and any compliances are at the volume of 0 K with zero-point motion, and the mean coefficient is the thermal pressure over three times the modulus there.", "Wavevectors q are in the reciprocal axes of the conventional cell.", "The remaining notes are on the crystal's structure and ground state.", "r²SCAN can give a metal moments that are too large, or that the real one lacks, and can choose the wrong order."], "structure": {"cell": {"a": 5.958}, "sites": [["Ru", "8c", 0.25, 0.25, 0.25], ["Mn", "4a", 0, 0, 0], ["Ga", "4b", 0.5, 0.5, 0.5]], "relaxed_in": "r²SCAN", "starting_structure": "a calculated one from the Materials Cloud three-dimensional crystals database, as copied in the data set Massive Atomic Diversity"}, "values": {"mean_linear_expansion_at_300_K_1e-6_per_K": 9.1, "mean_linear_expansion_by_temperature_1e-6_per_K": {"100 K": 5.2, "200 K": 8.2, "300 K": 9.1, "400 K": 9.5, "500 K": 9.7, "700 K": 10.0, "1000 K": 10.3, "1300 K": 10.6}, "mean_linear_expansion_from_300_to_1000_K_1e-6_per_K": 9.9, "fully_quasi_harmonic_expansion_at_300_K_1e-6_per_K": 9.6, "electrons_part_of_expansion_1e-6_per_K": 0.2, "mean_gruneisen_parameter_at_300_K": 2.05, "mean_frequency_by_third_of_the_modes_cm-1": {"lowest": 129, "middle": 203, "highest": 257}, "gruneisen_parameter_by_third_of_the_modes": {"lowest": 2.0, "middle": 2.0, "highest": 2.1}, "part_of_mean_expansion_by_third_of_the_modes_1e-6_per_K": {"lowest": 3.0, "middle": 3.0, "highest": 2.9}, "thermal_pressure_at_300_K_MPa_per_K": 6.0, "zero_point_swelling_percent_of_volume": 0.41, "volume_at_300_K_Å3_per_atom": 13.35, "density_at_300_K_g_per_cm3": 10.17, "static_bulk_modulus_GPa": 223, "bulk_modulus_at_0_K_GPa": 219, "bulk_modulus_at_300_K_GPa": 214, "heat_capacity_at_constant_pressure_at_300_K_J_per_K_mol_atoms": 23.8, "specific_heat_at_300_K_J_per_g_K": 0.291, "electrons_part_of_heat_capacity_J_per_K_mol_atoms": 0.4, "calculated_wavevectors": [{"at": "q = (3/4, 1/4, 1/4)", "percent_of_zone": 75.0, "modes_as_cm-1_and_gruneisen_parameter": [[113, 1.9], [117, 1.9], [148, 2.1], [159, 1.9], [173, 1.94], [191, 2.04], [208, 2.05], [231, 1.86], [235, 2.22], [262, 2.05], [262, 2.21], [274, 1.97]]}, {"at": "q = (1/4, 1/4, 1/4)", "percent_of_zone": 25.0, "modes_as_cm-1_and_gruneisen_parameter": [[76, 1.6], [76, 1.6], [140, 2.1], [158, 2.5], [184, 2.22], [184, 2.22], [240, 2.18], [241, 2.15], [241, 2.15], [246, 1.9], [246, 1.9], [262, 1.95]]}]}, "ground_state": {"method": "r²SCAN", "program": "dft", "energy_above_hull_meV_per_atom": 0, "magnetic_order": "antiferromagnetic"}, "notes_on_the_results": {"notes": ["The wavevectors were chosen by the learned potential PET-OMat, which gives 8.9 × 10⁻⁶/K for the mean coefficient at 300 K, on a structure that the potential relaxed and DFT didn't. In our tests such a set typically missed a denser one's mean coefficient by 1%, and one time in ten by 4%.", "No mode at these wavevectors has a negative Grüneisen parameter.", "In DFT the crystal has no imaginary mode at the wavevectors that were calculated for these numbers, near the volume that zero-point motion gives it. The electrons are smeared by 0.25 eV, which can hide an instability that comes from states near the Fermi level. The crystal is stable throughout the zone in the learned potential PET-OMat, on a structure that the potential relaxed and DFT didn't.", "A separate calculation of its harmonic spectrum, by frozen waves, found no imaginary mode at its own wavevectors."]}, "run_times": {"this_property": ["The learned potential PET-OMat, relaxation, and quasi-harmonic phonons in supercells (4-atom unit cell): 33 s on 4 vCPUs (AMD EPYC).", "r²SCAN single point, 22 runs (spin-polarised): from 11 s (8 atoms, 1,372 k-points) to 42 s (16 atoms, 128 k-points) on 16 vCPUs, summing to 9.7 min.", "Together these used 2.6 vCPU-hours."]}}